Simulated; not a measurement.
{"formula": "HfO2", "space_group": "Pnma", "property": "point defect", "of": {"defect": "S on O's site", "site": ["O", "4c", 0.4775, 0.25, 0.8404]}, "method": {"name": "r²SCAN supercell at one k-point, searched from several starting structures in PBEsol, corrected for its size, and set against HSE06's band edges", "program": "VASP 6.6.1, with our DFT code for the band edges and the permittivity, and pydefect 0.10.1 for the correction"}, "notes": ["The remaining notes are on the crystal's structure and ground state.", "The gap in r²SCAN is typically 20 to 30% too narrow, by our tests."], "structure": {"cell": {"a": 5.541, "b": 3.317, "c": 6.468}, "sites": [["Hf", "4c", 0.2479, 0.25, 0.109], ["O", "4c", 0.3602, 0.25, 0.4244], ["O", "4c", 0.4775, 0.25, 0.8404]], "relaxed_in": "r²SCAN", "starting_structure": "a calculated one from the Materials Project"}, "values": {"host_band_gap_eV": 4.98, "stable_charges": [4, 2, 0], "further_charges_may_be_stable": true, "transition_levels": [{"charges": "+4/+2", "above_valence_band_eV": 1.17, "below_conduction_band_eV": 3.81}, {"charges": "+2/0", "above_valence_band_eV": 1.46, "below_conduction_band_eV": 3.52}], "formation_energy_with_fermi_level_at_valence_band_top_eV": {"+4": -2.96, "+3": -1.31, "+2": -0.63, "+1": 1.19, "0": 2.3}, "formation_energy_with_fermi_level_in_mid_gap_eV": 2.3, "growth_for_these_energies": {"favours_the_defect": "most", "chemical_potentials_from_elements_at_0_K_eV": {"S": 0.0, "O": -2.64}, "in_equilibrium_with": ["solid HfOS from the Materials Project"]}, "capture_of_a_carrier": {"charge_before": 2, "captures": "electron", "zero_phonon_line_eV": 3.16, "relaxation_energy_eV": 2.7, "mean_phonon_energy_meV": 43, "huang_rhys_factor": 62.1, "classical_barrier_to_nonradiative_capture_eV": 0.02, "emission_peak_if_radiative_eV": null, "emission_width_at_300_K_eV": null}}, "ground_state": {"method": "r²SCAN", "program": "our DFT code", "energy_above_hull_meV_per_atom": 116, "magnetic_order": "none"}, "notes_on_the_results": {"notes": ["Charges from +4 to −2 were calculated, in a supercell of 96 atoms whose images lie 10.8 Å apart. There, at one mean-value k-point, away from Γ, VASP relaxed 23 defect structures with PBEsol, and then, with r²SCAN, the best at each charge that the defect held. A relaxation stops, often at its first step in the second functional, once it is predicted to gain under 4 meV more in the first or 8 meV in the second, and that gain is counted. One that runs out of steps may have up to 50 meV left. The size correction (after Kumagai and Oba) uses a static permittivity of 25 to 27 by axis. Of two sites it is on the one that is lowest at a charge of 0, by 1.64 eV in PBEsol. Its other charges were started only there, and on another site its levels may differ.", "Aligned by the mean electrostatic potential, HSE06's valence-band top lies 0.70 eV below r²SCAN's, and its conduction-band bottom 0.35 eV above r²SCAN's, whose gap is 3.93 eV with the supercell's settings. These values leave out spin–orbit coupling, which narrows the ground state's gap by 0.05 eV. Unless it is said below, a deep level stays put while those edges move, so its depth changes by that edge's shift.", "The level (+4/+2) takes more than one electron at once (negative U), and there the charge +3 lies 0.49 eV higher. The level (+2/0) takes more than one electron at once (negative U), and there the charge +1 lies 0.35 eV higher.", "At a charge of 0, it has 5 Hf at 2.41 to 2.57 Å and 8 O at 2.56 to 2.78 Å, where O had 5 Hf at 2.15 to 2.56 Å and 8 O at 2.55 to 2.77 Å. At a charge of +2, it has 4 O at 1.74 to 2.64 Å and 2 Hf at 2.49 to 2.60 Å, where O had 5 Hf at 2.15 to 2.56 Å and 5 O at 2.55 to 2.61 Å (of which 3 Hf are now 2.52 to 2.69 Å away and 1 O is now 2.83 Å away), and one O atom has moved 0.8 Å towards the defect's site. At a charge of +4, it has 4 O at 1.61 to 2.49 Å and 2 Hf at 2.56 Å, where O had 5 Hf at 2.15 to 2.56 Å and 5 O at 2.55 to 2.61 Å (of which 3 Hf are now 2.68 to 2.84 Å away and 1 O is now 2.99 Å away), and lies 0.4 Å off the site, and 2 O atoms have moved 0.7 Å towards the defect's site.", "At a charge of +2 the defect can capture an electron from the conduction-band bottom, which frees 3.16 eV. The atoms then move, by 6.9 amu^½ Å in mass-weighted distance, and give 2.70 eV to phonons, so the emission peaks at 0.47 eV. Of that relaxation, 0.31 eV is the correction for the cell's size, mostly for the ions' polarisation beyond it. The motion and its forces are only those within the cell. By the forces that set off that motion, the phonons' mean energy is 43 meV, and so the Huang–Rhys factor is 62. That makes the band 0.81 eV wide at half its height in the cold, and 0.97 eV at 300 K. The two states' parabolas cross 0.02 eV up, which is the classical barrier to capture without light. Any error in HSE06's gap passes into these energies. This capture is at the level (+2/+1), 1.82 eV above the valence-band top and 3.16 eV below the conduction-band bottom. That isn't among the levels above, since the state at a charge of +1 misses being stable by 0.35 eV where it comes nearest. In that state, with one unpaired electron and 48% of the atoms' spin on one S and one O, it has 9 O at 2.44 to 2.96 Å and 5 Hf at 2.47 to 2.59 Å, where O had 5 Hf at 2.15 to 2.56 Å and 9 O at 2.55 to 3.01 Å. Stiff modes rule the phonons' mean energy, so the Huang–Rhys factor is a lower bound. By these energies so much of what the capture frees goes to phonons that it would hardly give light, so its peak and width are only for information. In our tests in GaN, this method's emission peaks were 0.15 to 0.9 eV too low.", "O₂ is taken as no richer than at 1000 K and 1 bar, and all else is at 0 K. With the Fermi level less than 0.74 eV above the valence-band top its energy is below zero, so it would form until it had pushed the Fermi level back.", "The size correction reaches 1.7 eV, so the energy at a charge of +4 is less sure. No charge more positive than +4 was calculated, though it may reach one, so a level may be missing, and the formation energy too high. An electron that might trap itself beside it wasn't sought. Only the nearest neighbours are listed, so longer bonds may be left out. HSE06 often makes so wide a gap too narrow, by a few tenths of an eV or, in the widest, by over 2 eV, so levels may lie further from one edge or both than is given, and one just inside the true gap may be missed. The edges' error also passes into the formation energies of charged states, and of those with a shallow or localised carrier.", "The remaining notes are on the crystal's structure and ground state.", "The crystal lies 116 meV per atom above another structure of this formula, a measured one (COD 1528988) in space group P2_1/c."], "on_the_method": {"known_error": "This sort of defect wasn't checked systematically, but donors' levels deeper than 0.1 eV were 0.4 eV from measured ones on average, and anion vacancies' 0.6 eV; formation energies were 0.5 eV off for Schottky and Frenkel pairs, nearly all in halides, and a like calculation of neutral oxygen vacancies was 0.8 eV off."}}, "run_times": {"this_property": ["Our DFT code, r²SCAN single point (12 atoms, 72 k-points): 4 s on 4 vCPUs (Intel Xeon 6975P-C).", "Our DFT code, HSE06 single point (12 atoms, 54 k-points): 21 s on 16 vCPUs (AMD EPYC).", "Our DFT code, r²SCAN single point with band energies (12 atoms, 250 k-points, bands at 4 k-points): 8 s on 4 vCPUs (AMD EPYC 9R45).", "Our DFT code, r²SCAN DFPT Γ-point phonons, permittivity and Born charges with their ground state (12 atoms, 72 k-points, further k-points of its own for the field's response): 21 s on 16 vCPUs (AMD EPYC).", "pydefect, finite-size charge corrections, 32 runs: 2 to 4 s each on 4 vCPUs, summing to 72 s.", "Its runs, timed or not, include those on the perfect crystal, and any on an element, but not those behind its hull of competing phases."]}}